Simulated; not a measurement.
{"material": "amorphous SiO₂/largely crystalline HfO₂ with an oxide layer of 75% Zr and 25% Ta", "family": "dipole layers between amorphous silica and largely crystalline hafnia", "design": {"dopant": "Zr", "codopant": "Ta", "share": 25}, "added_cations_1e14_per_cm2": {"Ta": 1.81, "Zr": 5.44}, "method": "Learned potentials made this structure. NEP89 quenched the two films, and PET-MAD relaxed them, and then, with every mass set to 25 u, melted the middle of the stack at 5000 K, held it at 3200 K for 4.5 ps, cooled it to 1400 K in 9 ps and then to 100 K, and relaxed it. r²SCAN at 500 eV (PAW, Γ point, dipole correction) then relaxed it for up to 12 steps, towards 0.12 eV/Å. Atoms tagged 0 stayed where the potentials put them, and those tagged 2 moved as one body. The undoped stacks' and crystalline oxides' values were calculated beforehand in the DFT code, with the same PAW files. A threshold shift is the vacuum step of a blank, which is the same stack with a layer of HfO₂, less this stack's.", "check_against_measurements": "This method missed its check: for six elements, differences between mean shifts were 0.32 V off, where 0.25 was allowed and predicting no change gives 0.44. That supports a large change's direction, and not its size. The other quantities are unchecked. No measured shift was compared for Zr.", "limits": "There is no silicon channel, gate metal or fixed charge, and the layer was put at the interface by hand. The potentials have no explicit long-range electrostatics. PET-MAD's energies favour large dipoles more than r²SCAN's do, so it probably exaggerates differences between layers. The slab's free faces can set its gap. The melt's height is fixed by an assumed volume for each oxide, which the added thickness mostly repeats.", "note": "This is one small glass. Its step scatters from glass to glass by 0.6 to 1.2 V, depending on the layer, so only the mean of many is a prediction. A state's shares are as the DFT code divides it among the atoms, and another division would give other shares.", "zero_of_the_shifts": "The blank only adds HfO₂ to HfO₂, which should shift nothing, yet its vacuum step lies 0.26 ± 0.05 V from that of the stack with no layer, for an unknown cause. So the zero of these shifts is unsure by about that much, and those from the blank were mostly more negative than the measured ones. This layer's mean shift is negative from the blank and positive from the stack with no layer, so the calculation doesn't show which way it moves a threshold.", "threshold_shift_of_all_cells_V": {"mean": -0.126, "standard_error": 0.059, "cells": 127, "mean_from_the_stack_with_no_layer": 0.139}, "r2SCAN": {"vacuum_step_hafnia_less_silica_eV": -1.05, "slab_gap_eV": 4.365, "highest_filled_state_shares": {"O": 0.95, "Si": 0.0, "Hf": 0.05, "Ta": 0.0, "Zr": 0.0}, "lowest_empty_state_shares": {"O": 0.35, "Si": 0.01, "Hf": 0.08, "Ta": 0.31, "Zr": 0.25}, "threshold_shift_V": 0.084, "largest_force_left_eV_per_angstrom": 0.059, "dopants": {"Ta": {"effective_coordination_number": 4.9, "oxygen_bond_angstrom": 1.926, "share_of_its_oxygens_on_Si": 0.2, "share_of_its_oxygens_on_Hf": 0.4}, "Zr": {"effective_coordination_number": 5.05, "oxygen_bond_angstrom": 2.057, "share_of_its_oxygens_on_Si": 0.41, "share_of_its_oxygens_on_Hf": 0.45}}, "Si_O_Si_bridges": 39, "oxygens_on_one_Si": 18, "O_O_bonds": 0}, "HSE06_on_that_structure": {"vacuum_step_hafnia_less_silica_eV": -1.155, "slab_gap_eV": 5.501}, "structure_from_the_learned_potentials": {"cell_angstrom": [10.5, 10.5, 29.0], "elements": "O Si Si Si O O O Si O O O O O O O Si O O Si Si O O Si O O Si O O Si O Si O Si O Si O O O Si O O O O O Si Si O O O Si O O O O Si O O Si O O O O O Si O Si O Si Si Si O O O O Hf O O O Hf Hf O Hf O Hf Hf O O Hf O O O O Hf O O O O Hf Hf O O O Hf O O Hf O O O O Hf O Hf Hf O O Hf Hf Hf O O O O O O O O O Hf O O Hf Hf Hf Hf O O O O Hf O O O O O Ta Zr Ta O O O O O O O Zr O O O O Zr O Zr Zr O O O Zr O", "tags": "0001010110010101001110110111000101111000000100001001010101111010110001011212121111122222121211121222222211212221121212112122121111212212112221111111111111111111111111111", "positions_angstrom": [[7.743, 0.365, 5.389], [9.655, 6.299, 8.008], [7.18, 1.645, 6.264], [8.581, 5.964, 10.707], [1.966, 5.513, 5.592], [2.817, 3.886, 9.612], [10.245, 7.582, 7.223], [2.358, 9.421, 10.158], [1.801, 0.353, 10.703], [6.762, 8.245, 5.195], [7.498, 1.3, 7.842], [9.835, 10.445, 9.983], [8.402, 5.485, 7.358], [8.96, 8.898, 14.948], [0.429, 5.288, 7.93], [9.587, 3.287, 11.422], [3.124, 0.401, 6.616], [3.268, 7.054, 7.354], [5.407, 0.555, 14.285], [3.081, 4.307, 11.185], [6.717, 6.911, 14.755], [9.973, 4.476, 5.638], [5.373, 6.213, 10.949], [7.676, 8.919, 12.391], [5.882, 6.712, 7.182], [10.184, 1.742, 17.036], [8.284, 2.452, 11.916], [7.262, 9.81, 9.87], [1.796, 0.036, 7.486], [5.55, 1.588, 6.065], [4.544, 6.226, 7.94], [8.758, 0.869, 13.906], [3.195, 3.532, 8.032], [9.032, 6.907, 9.404], [4.248, 8.744, 12.281], [3.989, 1.146, 14.698], [0.835, 9.364, 15.365], [1.057, 1.199, 8.38], [6.973, 10.341, 8.391], [4.412, 6.795, 5.056], [4.245, 4.676, 7.558], [9.366, 8.758, 5.204], [4.045, 2.17, 8.141], [8.037, 4.061, 17.172], [7.913, 9.271, 5.784], [8.308, 4.665, 5.96], [7.144, 5.593, 5.157], [2.264, 9.379, 8.531], [5.092, 7.397, 12.028], [2.872, 6.86, 5.776], [5.365, 10.351, 8.033], [4.777, 6.589, 9.492], [7.734, 9.245, 7.433], [6.995, 6.077, 10.91], [6.051, 6.814, 5.57], [0.105, 2.408, 10.553], [7.751, 3.126, 5.934], [8.278, 3.32, 18.554], [5.188, 9.674, 13.316], [8.386, 4.347, 19.772], [1.133, 1.2, 17.616], [1.903, 3.441, 7.02], [2.083, 5.537, 11.594], [0.908, 4.65, 6.497], [1.461, 8.172, 10.627], [7.859, 2.166, 13.468], [0.64, 10.018, 6.515], [0.274, 8.526, 6.024], [4.538, 0.976, 7.183], [0.539, 1.007, 9.91], [1.712, 7.989, 5.386], [6.301, 1.667, 13.528], [3.328, 5.462, 18.151], [2.063, 5.725, 22.123], [1.196, 2.183, 19.558], [10.036, 2.23, 21.916], [8.19, 3.468, 14.352], [2.064, 9.225, 22.126], [3.266, 0.841, 17.055], [4.825, 5.863, 19.576], [0.319, 8.533, 18.01], [9.893, 5.606, 19.903], [6.362, 10.344, 15.453], [3.529, 9.224, 23.523], [6.194, 0.481, 22.422], [7.309, 2.232, 22.124], [4.781, 5.73, 21.939], [6.194, 7.479, 22.422], [1.704, 7.064, 16.501], [4.824, 0.478, 23.896], [0.011, 2.703, 15.819], [7.64, 3.981, 23.94], [10.059, 9.159, 19.748], [5.56, 4.042, 20.13], [0.816, 4.014, 20.303], [7.306, 9.23, 22.127], [8.316, 9.761, 18.871], [3.529, 2.224, 23.524], [8.786, 2.229, 23.504], [10.078, 7.479, 23.871], [7.638, 0.482, 23.939], [10.034, 5.728, 21.916], [3.528, 5.724, 23.521], [4.781, 9.23, 21.94], [0.671, 0.384, 20.262], [7.064, 5.574, 16.238], [2.381, 7.474, 23.94], [3.029, 2.801, 16.249], [2.381, 3.974, 23.939], [4.824, 7.476, 23.897], [0.949, 0.474, 22.404], [8.892, 0.824, 16.776], [1.818, 7.075, 18.516], [0.949, 3.974, 22.402], [3.496, 7.495, 19.658], [2.381, 0.474, 23.944], [7.121, 8.684, 14.227], [8.786, 5.728, 23.504], [3.413, 4.88, 16.182], [3.128, 2.344, 19.192], [10.08, 3.976, 23.872], [5.318, 4.618, 15.98], [10.077, 0.479, 23.872], [4.824, 3.978, 23.898], [5.959, 7.502, 20.288], [4.782, 2.231, 21.941], [0.815, 7.456, 20.296], [5.157, 1.337, 17.637], [4.584, 9.25, 19.774], [3.248, 10.202, 18.766], [2.064, 2.223, 22.126], [7.054, 0.389, 17.578], [0.948, 7.475, 22.402], [8.785, 9.228, 23.504], [5.081, 2.182, 19.598], [7.308, 5.73, 22.125], [8.836, 7.397, 19.949], [3.346, 9.512, 16.065], [7.639, 7.479, 23.938], [6.194, 3.98, 22.422], [10.034, 9.229, 21.916], [2.956, 3.116, 12.292], [9.815, 2.593, 18.447], [1.839, 4.394, 14.711], [8.255, 7.307, 17.064], [10.297, 10.246, 14.014], [8.839, 8.99, 10.842], [2.58, 8.101, 15.078], [5.91, 9.243, 18.171], [0.371, 5.744, 18.228], [3.846, 9.356, 10.849], [1.088, 1.129, 13.822], [6.153, 6.17, 18.077], [2.865, 8.419, 13.102], [5.721, 0.433, 20.316], [1.012, 7.072, 12.212], [0.882, 7.149, 14.2], [7.224, 2.096, 18.787], [9.292, 5.843, 15.402], [10.342, 3.972, 12.673], [2.467, 2.531, 14.127], [9.46, 6.812, 11.778], [7.324, 7.835, 18.72], [10.128, 4.257, 14.644], [3.76, 6.692, 15.162], [4.637, 4.844, 11.359], [9.054, 4.473, 10.435], [10.121, 7.611, 16.111], [10.37, 9.281, 12.462]]}, "structure_after_r2SCAN": {"cell_angstrom": [10.5, 10.5, 29.0], "elements": "O Si Si Si O O O Si O O O O O O O Si O O Si Si O O Si O O Si O O Si O Si O Si O Si O O O Si O O O O O Si Si O O O Si O O O O Si O O Si O O O O O Si O Si O Si Si Si O O O O Hf O O O Hf Hf O Hf O Hf Hf O O Hf O O O O Hf O O O O Hf Hf O O O Hf O O Hf O O O O Hf O Hf Hf O O Hf Hf Hf O O O O O O O O O Hf O O Hf Hf Hf Hf O O O O Hf O O O O O Ta Zr Ta O O O O O O O Zr O O O O Zr O Zr Zr O O O Zr O", "tags": "0001010110010101001110110111000101111000000100001001010101111010110001011212121111122222121211121222222211212221121212112122121111212212112221111111111111111111111111111", "positions_angstrom": [[7.743, 0.365, 5.389], [9.655, 6.299, 8.008], [7.18, 1.645, 6.264], [8.518, 5.818, 10.665], [1.966, 5.513, 5.592], [2.753, 3.84, 9.584], [10.245, 7.582, 7.223], [2.252, 9.299, 10.145], [1.703, 0.225, 10.713], [6.762, 8.245, 5.195], [7.498, 1.3, 7.842], [9.819, 10.275, 9.834], [8.402, 5.485, 7.358], [8.729, 8.643, 14.769], [0.429, 5.288, 7.93], [9.43, 3.137, 11.326], [3.124, 0.401, 6.616], [3.268, 7.054, 7.354], [5.268, 0.32, 14.183], [3.04, 4.166, 11.162], [6.558, 6.552, 14.525], [9.973, 4.476, 5.638], [5.323, 6.049, 10.929], [7.56, 8.621, 12.25], [5.882, 6.712, 7.182], [9.864, 1.409, 16.924], [8.103, 2.31, 11.772], [7.23, 9.818, 9.876], [1.796, 0.036, 7.486], [5.55, 1.588, 6.065], [4.544, 6.226, 7.94], [8.61, 0.684, 13.735], [3.195, 3.532, 8.032], [8.986, 6.85, 9.407], [4.106, 8.518, 12.235], [3.839, 0.908, 14.537], [0.59, 9.152, 15.312], [1.057, 1.199, 8.38], [6.973, 10.341, 8.391], [4.412, 6.795, 5.056], [4.245, 4.676, 7.558], [9.366, 8.758, 5.204], [4.045, 2.17, 8.141], [7.704, 3.701, 16.994], [7.913, 9.271, 5.784], [8.308, 4.665, 5.96], [7.144, 5.593, 5.157], [2.264, 9.379, 8.531], [5.001, 7.197, 12.032], [2.872, 6.86, 5.776], [5.365, 10.351, 8.033], [4.74, 6.528, 9.502], [7.734, 9.245, 7.433], [6.937, 5.922, 10.863], [6.051, 6.814, 5.57], [-0.016, 2.256, 10.518], [7.751, 3.126, 5.934], [7.928, 2.974, 18.39], [5.063, 9.439, 13.228], [8.001, 4.027, 19.588], [0.804, 0.875, 17.524], [1.903, 3.441, 7.02], [2.066, 5.397, 11.603], [0.908, 4.65, 6.497], [1.342, 8.029, 10.532], [7.684, 1.967, 13.318], [0.64, 10.018, 6.515], [0.274, 8.526, 6.024], [4.538, 0.976, 7.183], [0.478, 0.888, 9.867], [1.712, 7.989, 5.386], [6.15, 1.417, 13.394], [3.015, 5.087, 18.021], [1.603, 5.33, 22.01], [0.828, 1.8, 19.466], [9.576, 1.835, 21.804], [7.979, 3.265, 14.219], [1.604, 8.831, 22.013], [2.931, 0.526, 16.977], [4.487, 5.484, 19.434], [-0.05, 8.177, 17.922], [9.538, 5.232, 19.776], [6.177, 10.075, 15.352], [3.069, 8.829, 23.411], [5.734, 0.086, 22.309], [6.849, 1.837, 22.011], [4.321, 5.335, 21.827], [5.734, 7.084, 22.309], [1.413, 6.84, 16.429], [4.364, 0.083, 23.783], [-0.288, 2.354, 15.701], [7.179, 3.586, 23.828], [9.656, 8.784, 19.643], [5.182, 3.667, 20.026], [0.409, 3.623, 20.199], [6.846, 8.836, 22.014], [7.945, 9.395, 18.76], [3.069, 1.829, 23.411], [8.326, 1.834, 23.392], [9.618, 7.085, 23.758], [7.178, 0.087, 23.826], [9.574, 5.334, 21.804], [3.068, 5.329, 23.409], [4.321, 8.835, 21.828], [0.263, 0.002, 20.147], [6.788, 5.246, 16.056], [1.921, 7.079, 23.827], [2.767, 2.47, 16.144], [1.921, 3.58, 23.827], [4.364, 7.081, 23.784], [0.489, 0.08, 22.292], [8.593, 0.462, 16.676], [1.46, 6.708, 18.421], [0.489, 3.579, 22.289], [3.145, 7.108, 19.533], [1.921, 0.079, 23.832], [6.905, 8.354, 14.043], [8.326, 5.333, 23.391], [3.166, 4.547, 16.066], [2.768, 1.953, 19.095], [9.619, 3.581, 23.76], [5.055, 4.28, 15.765], [9.616, 0.084, 23.759], [4.364, 3.583, 23.785], [5.587, 7.118, 20.154], [4.322, 1.836, 21.828], [0.426, 7.07, 20.186], [4.821, 0.979, 17.553], [4.216, 8.868, 19.644], [2.882, 9.823, 18.647], [1.604, 1.828, 22.013], [6.728, 0.031, 17.464], [0.488, 7.08, 22.289], [8.325, 8.834, 23.391], [4.721, 1.802, 19.499], [6.848, 5.335, 22.012], [8.457, 7.011, 19.783], [3.118, 9.272, 15.93], [7.179, 7.084, 23.826], [5.734, 3.585, 22.31], [9.574, 8.834, 21.804], [2.877, 2.93, 12.198], [9.468, 2.263, 18.319], [1.634, 4.098, 14.619], [7.892, 7.045, 16.871], [10.109, 10.03, 13.931], [8.773, 8.857, 10.737], [2.348, 7.819, 15.018], [5.546, 8.881, 18.044], [0.065, 5.349, 18.12], [3.732, 9.168, 10.826], [0.936, 0.876, 13.696], [5.827, 5.784, 17.918], [2.726, 8.169, 13.039], [5.34, 0.047, 20.204], [0.924, 6.901, 12.131], [0.7, 6.958, 14.105], [6.89, 1.747, 18.655], [9.139, 5.568, 15.348], [10.168, 3.789, 12.597], [2.328, 2.249, 13.985], [9.404, 6.581, 11.766], [6.95, 7.456, 18.559], [9.933, 3.977, 14.577], [3.533, 6.427, 15.148], [4.606, 4.669, 11.312], [8.966, 4.334, 10.31], [9.826, 7.385, 15.995], [10.238, 9.088, 12.366]]}, "run_times": ["melt and quench of 2 cells with the learned potential PET-MAD, 64 runs (169 atoms): 3,575 to 5,745 s each on 4 vCPUs (AMD EPYC).", "r²SCAN relaxation, 128 runs (169 atoms): 101 to 1,097 s each on 16 vCPUs (AMD EPYC, Intel Xeon).", "HSE06 single point, 4 runs (169 atoms): 649 to 826 s each on 16 vCPUs (AMD EPYC, Intel Xeon)."]}